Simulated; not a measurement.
{"formula": "Eu2VMoO8", "space_group": "I-4", "property": "magnetic ordering temperature, exchange couplings and magnons", "method": {"name": "r²SCAN+U (U = 5.4 eV on Eu) linear response, with a classical Monte Carlo", "program": "The DFT code and UppASD 6.0.2", "known_error": "Our tests had too few crystals with such spins to give its error."}, "notes": ["These values belong to the calculated collinear order, which may well not be the real one, and another order would have others.", "The spins are turned slightly, with all the electrons free to relax, and the energy is mapped on E = −Σ J e·e over pairs of unit vectors, so a positive J favours parallel spins.", "The response is on a k-mesh of 600 points, with 132 empty bands and a smearing of 0.1 eV.", "The Curie–Weiss temperature is much rougher than an ordering temperature, and can have the wrong sign where couplings compete.", "An element's sites are numbered as they come in the structure.", "The remaining notes are on the crystal's structure and ground state.", "r²SCAN can make the volume of a compound of divalent Eu 5% too small. It also binds trivalent Eu too weakly, by about 0.6 eV for each Eu atom beyond its usual error, in our test against measurement.", "r²SCAN can choose the wrong magnetic order in a metal."], "caution": "Some of these results are doubtful; see the notes after them.", "values": {"curie_temperature_K": null}, "structure": {"cell": {"a": 5.228, "c": 11.598}, "sites": [["Eu", "2a", 0, 0, 0], ["Eu", "2c", 0, 0.5, 0.25], ["V", "2b", 0, 0, 0.5], ["Mo", "2d", 0, 0.5, 0.75], ["O", "8g", 0.1393, 0.2476, 0.8308], ["O", "8g", 0.1443, 0.7653, 0.4179]], "relaxed_in": "r²SCAN", "starting_structure": "a guess, made by putting other elements into another crystal's structure, and relaxing or resizing it with learned potentials"}, "ground_state": {"method": "r²SCAN", "program": "dft", "energy_above_hull_meV_per_atom": 0, "magnetic_order": "ferromagnetic", "kind_of_order_is_decided_in_this_method": false}, "notes_on_the_results": {"notes": ["None of the figures below is given as a value, since its Eu has the moment of the trivalent ion, whose real orbital moment cancels its spin, so that the real crystal may lack the model's spins on Eu.", "An oxide or a halide without a gap is often a false metal, whose couplings can be far from the real crystal's.", "In this calculation it is a metal. Its spins are Eu1 6.47 and Eu2 6.52 μB, with what they induce around them.", "The chief couplings in meV, each with the first atom's number of such neighbours: Eu1–Eu2 +0.59 (4 at 3.90 Å), +0.04 (8 at 6.52 Å); Eu1–Eu1 +0.12 (4 at 5.23 Å), +0.05 (4 at 7.39 Å); Eu2–Eu2 +0.10 (4 at 5.23 Å).", "All of one atom's couplings add up to: Eu1 +3.58, Eu2 +3.31 meV. The model fades them out between 7 and 14 Å, and each sum is of the faded ones, though the chief couplings are given whole.", "In the model this order is stable against every small turn, so no spiral, canting or other order lies lower.", "In a classical Monte Carlo (UppASD) it orders at 10 K, against 13 K in mean field. The Curie–Weiss temperature is +13 K.", "Magnons, by UppASD's linear spin-wave theory without anisotropy: their band is 1.7 meV wide, and the stiffness D of ħω = Dq² is 4.1 meV Å². That is an exchange stiffness A of 0.13 pJ/m. The higher magnons would be broadened by the electrons' spin flips.", "The remaining notes are on the crystal's structure and ground state.", "Its Eu has a moment of about 6 μB, which marks it as trivalent, or nearly so. The real trivalent ion has no moment in its ground state, since its orbital moment, which is left out here, cancels its spin. r²SCAN also puts its one empty majority-spin 4f level at or just above the Fermi level, which closes any real gap or makes it far too narrow.", "The magnetic order is undecided, since the lowest states are too close to rank with confidence.", "The ground state's Fermi level lies about 0.1 eV above a gap of about 0.4 eV, with 1 electron between them for every 12 atoms, and less than 0.1 eV below a gap of about 1.0 eV, with 1 hole between them for every 12 atoms. r²SCAN puts europium's filled 4f states too high, which often closes a gap, and then makes its magnetic order unreliable. In that functional the crystal's electrons nearly fill whole bands, so the real one may well be a semiconductor."]}, "run_times": {"this_property": ["r²SCAN+U single point (12 atoms, 5×5×5 k-mesh, spin-polarised, light settings): 2.7 min on 4 vCPUs (Intel Xeon).", "r²SCAN+U single point with exchange couplings (12 atoms, 600 k-points, spin-polarised): 23 min on 16 vCPUs (Intel Xeon).", "UppASD, classical Heisenberg Monte Carlo temperature scan with the model's ground state and spin waves (2 spins and 146 couplings per cell, supercells of some thousands of spins): 22 s on 16 vCPUs (AMD EPYC).", "Together these used 6.5 vCPU-hours."]}}